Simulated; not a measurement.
{"formula": "Rb2Te2", "space_group": "P-62m", "property": "orbital make-up of the electronic states", "method": {"name": "r²SCAN+rVV10, with Löwdin's projections of the states", "program": "our DFT code", "known_error": "In our tests on 61 crystals, our DFT code and VASP agreed within 0.05 eV on a centre and 1 point on a share nine times in ten, but another choice of orbitals often changes a share by 10 to 60% of itself, and typically moves a centre by 0.1 eV, or by 0.3 for an early metal's d and 0.7 for a metal's p."}, "notes": ["Our DFT code projects the states on free atoms' orbitals, made orthogonal by Löwdin's method, and our own script averages over energy, so counts and shares are approximate.", "A shell's centre is the mean energy of the middle 80% of its filled states, over all its element's atoms, and its marks are the means around their 10% and 90% points. Its count includes its share of the bonds, so a formally empty shell has one too.", "Energies are from the valence-band top, and states are counted down to −17 eV. A shell may have gaps between its marks, so its centre is a mean and needn't be a level. Weight in a distant band can pull a mark far out, and the centre too.", "The shares of the highest filled and the lowest empty state are means over any states that are degenerate with them. Those within 0.3 eV can differ, since a flatter band nearby can outweigh that state.", "The rest of the states lies in shells that aren't named, such as most elements' outer s, or in no orbital, as between the atoms. Most metals' empty p shells aren't projected on, so their neighbours' counts and shares take in part of that weight.", "These states are calculated without spin–orbit coupling, which would split Rb 4p and Te 5p.", "The remaining notes are on the crystal's structure and ground state.", "A real form can lie above another if it is made at high pressure or temperature. DFT can also misrank two forms, as r²SCAN puts rutile above anatase, and hcp Co above bcc.", "Without spin–orbit coupling, a narrow gap in r²SCAN+rVV10 of a compound of Sb, Te, Hg or Tl can be too wide as well as too narrow.", "With spin–orbit coupling a gap in r²SCAN+rVV10 is usually too narrow, so it needn't be nearer the real one than the gap without."], "caution": "The crystal's structure or ground state is in some doubt; see the notes after the results.", "values": {"filled_shells": {"Rb 4p": {"electrons_per_atom": 6.0, "centre_eV": -11.15, "lower_mark_eV": -11.4, "upper_mark_eV": -10.9}, "Te 5s": {"electrons_per_atom": 1.8, "centre_eV": -10.1, "lower_mark_eV": -11.7, "upper_mark_eV": -8.6}, "Te 5p": {"electrons_per_atom": 4.8, "centre_eV": -1.48, "lower_mark_eV": -3.5, "upper_mark_eV": -0.3}}, "shares_within_0.3_eV_of_the_valence_band_top_percent": {"Te 5p": 97, "the rest": 3}, "shares_within_0.3_eV_of_the_conduction_band_bottom_percent": {"Te 5p": 83, "Te 5s": 10, "the rest": 8}, "shares_of_the_highest_filled_state_percent": {"Te 5p": 98, "the rest": 2}, "shares_of_the_lowest_empty_state_percent": {"Te 5p": 76, "Te 5s": 12, "the rest": 12}}, "structure": {"cell": {"a": 9.911, "c": 6.579}, "sites": [["Rb", "3f", 0.3192, 0, 0], ["Rb", "3g", 0.6531, 0, 0.5], ["Te", "2e", 0, 0, 0.2876], ["Te", "4h", "1/3", "2/3", 0.2135]], "relaxed_in": "r²SCAN+rVV10", "starting_structure": "a calculated one from the Materials Project"}, "ground_state": {"method": "r²SCAN+rVV10", "program": "our DFT code", "energy_above_hull_meV_per_atom": 31, "magnetic_order": "none"}, "notes_on_the_results": {"notes": ["The highest energy at which Rb 4p holds most of the states is −10.52 eV, and the next band begins 1.15 eV above that.", "The remaining notes are on the crystal's structure and ground state.", "The crystal lies 31 meV per atom above another structure of this formula, one from the Materials Project in space group Pbam."]}, "run_times": {"this_property": ["Our DFT code, r²SCAN+rVV10 single point with density of states (12 atoms, 80 k-points, 441-point k-mesh for the density of states): 35 s on 16 vCPUs (AMD EPYC)."]}}